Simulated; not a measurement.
{"material": "amorphous SiO₂/largely crystalline HfO₂ with an oxide layer of 50% Nb and 50% Zr", "family": "dipole layers between amorphous silica and largely crystalline hafnia", "design": {"dopant": "Nb", "codopant": "Zr", "share": 50}, "added_cations_1e14_per_cm2": {"Nb": 3.63, "Zr": 3.63}, "method": "Learned potentials made this structure. NEP89 quenched the two films, and PET-MAD relaxed them, and then, with every mass set to 25 u, melted the middle of the stack at 5000 K, held it at 3200 K for 4.5 ps, cooled it to 1400 K in 9 ps and then to 100 K, and relaxed it. r²SCAN at 500 eV (PAW, Γ point, dipole correction) then relaxed it for up to 12 steps, towards 0.12 eV/Å. Atoms tagged 0 stayed where the potentials put them, and those tagged 2 moved as one body. The undoped stacks' and crystalline oxides' values were calculated beforehand in the DFT code, with the same PAW files. A threshold shift is the vacuum step of a blank, which is the same stack with a layer of HfO₂, less this stack's.", "check_against_measurements": "This method missed its check: for six elements, differences between mean shifts were 0.32 V off, where 0.25 was allowed and predicting no change gives 0.44. That supports a large change's direction, and not its size. The other quantities are unchecked. No measured shift was compared for Nb. No measured shift was compared for Zr.", "limits": "There is no silicon channel, gate metal or fixed charge, and the layer was put at the interface by hand. The potentials have no explicit long-range electrostatics. PET-MAD's energies favour large dipoles more than r²SCAN's do, so it probably exaggerates differences between layers. The slab's free faces can set its gap. The melt's height is fixed by an assumed volume for each oxide, which the added thickness mostly repeats.", "note": "This is one small glass. Its step scatters from glass to glass by 0.6 to 1.2 V, depending on the layer, so only the mean of many is a prediction. A state's shares are as the DFT code divides it among the atoms, and another division would give other shares.", "zero_of_the_shifts": "The blank only adds HfO₂ to HfO₂, which should shift nothing, yet its vacuum step lies 0.26 ± 0.05 V from that of the stack with no layer, for an unknown cause. So the zero of these shifts is unsure by about that much, and those from the blank were mostly more negative than the measured ones. This layer's mean shift is negative from the blank and positive from the stack with no layer, so the calculation doesn't show which way it moves a threshold.", "threshold_shift_of_all_cells_V": {"mean": -0.132, "standard_error": 0.067, "cells": 126, "mean_from_the_stack_with_no_layer": 0.133}, "r2SCAN": {"vacuum_step_hafnia_less_silica_eV": -1.565, "slab_gap_eV": 3.821, "highest_filled_state_shares": {"O": 0.94, "Si": 0.0, "Hf": 0.05, "Nb": 0.0, "Zr": 0.02}, "lowest_empty_state_shares": {"O": 0.32, "Si": 0.0, "Hf": 0.14, "Nb": 0.51, "Zr": 0.03}, "threshold_shift_V": 0.791, "largest_force_left_eV_per_angstrom": 0.081, "dopants": {"Nb": {"effective_coordination_number": 4.14, "oxygen_bond_angstrom": 1.879, "share_of_its_oxygens_on_Si": 0.18, "share_of_its_oxygens_on_Hf": 0.41}, "Zr": {"effective_coordination_number": 5.26, "oxygen_bond_angstrom": 2.078, "share_of_its_oxygens_on_Si": 0.2, "share_of_its_oxygens_on_Hf": 0.55}}, "Si_O_Si_bridges": 43, "oxygens_on_one_Si": 10, "O_O_bonds": 0}, "structure_from_the_learned_potentials": {"cell_angstrom": [10.5, 10.5, 30.0], "elements": "O O O O O O Si O O O O Si O Si O O O O O O Si Si O O O Si O O Si Si O O Si O O O Si Si O O O Si O Si O Si O O O O O Si Si Si O O Si Si O Si O Si O Si O O O Si O O O Si O O O Hf O O O Hf Hf Hf O O O Hf Hf O O O O O O O O O O O Hf O O Hf O Hf O Hf O O Hf Hf O O Hf O O Hf Hf Hf O O O O O Hf Hf Hf O O O O O O Hf O O O Hf Hf O O Hf Hf O O O Nb Zr O O Zr O O O O Zr O O O Nb O O O O Zr O Nb O O Nb O", "tags": "10001101011011010100010001101011110100110100101110011000110110110010001012112222121121221212222111111221211221212112211222212111121221121112221211111111111111111111111111", "positions_angstrom": [[0.19, 4.116, 13.51], [0.661, 9.747, 8.404], [6.392, 0.08, 6.14], [7.056, 6.276, 8.029], [8.845, 0.498, 11.97], [6.644, 4.345, 9.9], [3.548, 4.322, 8.651], [0.832, 0.81, 13.306], [1.014, 5.761, 5.782], [2.138, 8.899, 10.546], [7.024, 9.775, 13.874], [2.032, 4.522, 6.08], [4.384, 5.65, 12.939], [6.256, 9.662, 10.114], [0.21, 8.219, 6.286], [8.772, 1.923, 9.63], [8.786, 9.761, 7.129], [3.546, 5.248, 9.955], [6.623, 9.384, 8.554], [3.448, 2.837, 9.299], [7.683, 5.137, 8.96], [3.42, 9.325, 11.47], [4.848, 4.446, 7.682], [6.923, 8.059, 6.204], [3.56, 4.6, 5.429], [10.24, 6.24, 9.767], [6.903, 5.092, 12.476], [0.083, 6.417, 8.193], [1.594, 10.147, 9.66], [8.781, 2.547, 8.154], [7.116, 8.725, 11.127], [1.917, 5.847, 12.606], [2.299, 7.336, 13.335], [3.477, 8.192, 12.638], [0.452, 0.403, 6.026], [2.187, 2.822, 12.053], [10.4, 6.648, 6.583], [6.131, 1.59, 6.707], [0.536, 5.028, 10.62], [8.932, 8.558, 12.798], [1.228, 3.154, 5.632], [0.436, 5.116, 12.274], [7.602, 1.926, 7.266], [0.953, 1.858, 6.592], [10.382, 7.678, 10.553], [5.069, 4.354, 6.075], [8.692, 5.876, 9.955], [4.764, 9.29, 10.587], [5.094, 3.312, 11.695], [2.431, 1.623, 7.202], [10.278, 2.245, 7.647], [1.78, 1.243, 12.068], [8.017, 1.414, 10.975], [3.51, 1.493, 8.394], [5.62, 2.829, 5.755], [5.017, 1.381, 7.86], [7.284, 8.638, 12.722], [6.576, 3.877, 11.469], [8.871, 6.285, 6.096], [5.89, 5.91, 13.432], [1.01, 0.796, 10.652], [7.275, 6.494, 6.438], [6.416, 7.446, 13.347], [10.128, 7.695, 12.158], [2.263, 4.556, 7.692], [8.531, 4.134, 8.022], [6.641, 0.692, 10.461], [10.399, 9.663, 6.959], [6.222, 5.468, 5.683], [3.064, 0.186, 9.203], [0.907, 8.182, 13.026], [7.186, 9.444, 7.019], [0.745, 9.179, 20.173], [4.044, 10.268, 24.559], [4.114, 9.216, 20.161], [9.327, 8.216, 20.317], [9.28, 2.621, 22.558], [7.54, 7.828, 24.514], [7.546, 10.27, 24.562], [5.791, 3.869, 24.142], [5.554, 2.788, 20.321], [7.543, 1.21, 23.037], [8.875, 1.95, 18.431], [7.794, 1.284, 20.812], [4.042, 2.575, 24.509], [0.907, 10.006, 18.179], [4.046, 6.455, 23.036], [9.293, 0.091, 22.748], [9.221, 6.966, 18.778], [4.041, 5.018, 24.567], [2.444, 6.949, 18.831], [2.286, 2.615, 22.556], [0.546, 5.014, 24.571], [9.288, 7.869, 22.556], [5.795, 0.092, 22.744], [7.361, 3.853, 20.602], [9.373, 9.588, 18.612], [7.641, 6.781, 20.931], [2.393, 2.639, 20.367], [5.77, 6.744, 19.096], [9.542, 4.482, 19.464], [5.796, 9.12, 24.134], [5.789, 2.618, 22.554], [3.935, 5.373, 19.313], [7.541, 5.019, 24.571], [9.156, 2.756, 20.454], [0.337, 0.73, 16.774], [0.536, 2.572, 24.512], [9.29, 3.869, 24.146], [5.788, 8.052, 20.508], [5.795, 5.339, 22.752], [4.008, 1.348, 20.965], [7.543, 6.458, 23.042], [3.988, 6.714, 20.941], [9.745, 6.176, 12.479], [2.297, 9.117, 24.134], [0.547, 6.452, 23.039], [7.702, 0.296, 18.907], [5.667, 4.308, 18.858], [2.302, 7.864, 22.55], [7.536, 2.576, 24.514], [4.05, 7.825, 24.507], [9.295, 5.342, 22.759], [2.388, 8.099, 20.508], [4.043, 1.206, 23.034], [0.51, 5.71, 18.926], [1.962, 4.423, 19.411], [7.513, 5.159, 17.37], [0.536, 6.738, 20.813], [0.552, 7.823, 24.506], [1.975, 0.912, 19.226], [2.295, 5.337, 22.749], [9.294, 9.121, 24.139], [4.056, 5.79, 17.2], [5.872, 1.08, 19.123], [0.544, 10.264, 24.565], [7.499, 5.426, 19.311], [3.463, 4.346, 11.72], [4.038, 4.014, 20.865], [2.291, 0.089, 22.745], [0.542, 1.204, 23.039], [2.292, 3.868, 24.142], [9.335, 6.415, 15.001], [5.796, 7.867, 22.55], [5.557, 3.063, 16.326], [5.78, 4.733, 16.678], [3.066, 7.671, 16.764], [5.987, 5.552, 14.983], [0.539, 3.289, 16.33], [9.571, 0.033, 13.808], [2.974, 9.571, 17.718], [3.139, 0.3, 12.1], [7.413, 7.793, 16.611], [0.466, 2.012, 20.896], [3.931, 0.506, 18.874], [7.668, 2.759, 11.788], [7.408, 9.195, 20.163], [4.818, 8.629, 16.03], [10.097, 4.741, 15.292], [0.271, 5.766, 16.939], [0.952, 8.284, 17.088], [3.82, 2.52, 18.811], [6.943, 10.461, 17.01], [9.519, 7.652, 16.548], [8.872, 1.383, 15.043], [6.589, 9.146, 15.771], [8.658, 3.758, 15.67], [9.355, 9.214, 15.37], [9.621, 2.12, 16.57], [2.49, 7.18, 14.917]]}, "structure_after_r2SCAN": {"cell_angstrom": [10.5, 10.5, 30.0], "elements": "O O O O O O Si O O O O Si O Si O O O O O O Si Si O O O Si O O Si Si O O Si O O O Si Si O O O Si O Si O Si O O O O O Si Si Si O O Si Si O Si O Si O Si O O O Si O O O Si O O O Hf O O O Hf Hf Hf O O O Hf Hf O O O O O O O O O O O Hf O O Hf O Hf O Hf O O Hf Hf O O Hf O O Hf Hf Hf O O O O O Hf Hf Hf O O O O O O Hf O O O Hf Hf O O Hf Hf O O O Nb Zr O O Zr O O O O Zr O O O Nb O O O O Zr O Nb O O Nb O", "tags": "10001101011011010100010001101011110100110100101110011000110110110010001012112222121121221212222111111221211221212112211222212111121221121112221211111111111111111111111111", "positions_angstrom": [[0.312, 4.06, 13.454], [0.661, 9.747, 8.404], [6.392, 0.08, 6.14], [7.056, 6.276, 8.029], [8.892, 0.464, 11.948], [6.662, 4.315, 9.889], [3.548, 4.322, 8.651], [0.879, 0.781, 13.338], [1.014, 5.761, 5.782], [2.181, 8.845, 10.494], [7.113, 9.754, 13.862], [2.032, 4.522, 6.08], [4.437, 5.583, 12.94], [6.288, 9.666, 10.112], [0.21, 8.219, 6.286], [8.794, 1.912, 9.624], [8.786, 9.761, 7.129], [3.577, 5.233, 9.968], [6.623, 9.384, 8.554], [3.448, 2.837, 9.299], [7.683, 5.137, 8.96], [3.453, 9.264, 11.434], [4.848, 4.446, 7.682], [6.923, 8.059, 6.204], [3.56, 4.6, 5.429], [10.246, 6.217, 9.757], [6.955, 5.091, 12.429], [0.083, 6.417, 8.193], [1.61, 10.114, 9.654], [8.781, 2.547, 8.154], [7.163, 8.728, 11.11], [1.972, 5.807, 12.541], [2.359, 7.275, 13.289], [3.538, 8.107, 12.572], [0.452, 0.403, 6.026], [2.266, 2.74, 12.038], [10.4, 6.648, 6.583], [6.131, 1.59, 6.707], [0.552, 4.983, 10.568], [8.981, 8.503, 12.79], [1.228, 3.154, 5.632], [0.497, 5.068, 12.218], [7.602, 1.926, 7.266], [0.953, 1.858, 6.592], [10.41, 7.649, 10.546], [5.069, 4.354, 6.075], [8.694, 5.873, 9.956], [4.797, 9.28, 10.557], [5.158, 3.26, 11.693], [2.431, 1.623, 7.202], [10.278, 2.245, 7.647], [1.823, 1.177, 12.081], [8.059, 1.4, 10.973], [3.51, 1.493, 8.394], [5.62, 2.829, 5.755], [5.017, 1.381, 7.86], [7.338, 8.621, 12.699], [6.63, 3.849, 11.458], [8.871, 6.285, 6.096], [5.945, 5.891, 13.398], [1.027, 0.726, 10.687], [7.275, 6.494, 6.438], [6.444, 7.442, 13.31], [10.178, 7.648, 12.152], [2.263, 4.556, 7.692], [8.531, 4.134, 8.022], [6.67, 0.691, 10.477], [10.399, 9.663, 6.959], [6.222, 5.468, 5.683], [3.064, 0.186, 9.203], [0.968, 8.129, 13.003], [7.186, 9.444, 7.019], [0.94, 9.241, 20.095], [4.216, 10.355, 24.489], [4.299, 9.281, 20.103], [9.509, 8.29, 20.254], [9.452, 2.708, 22.488], [7.712, 7.915, 24.444], [7.718, 10.358, 24.492], [5.963, 3.956, 24.072], [5.722, 2.847, 20.258], [7.715, 1.297, 22.967], [9.021, 1.986, 18.365], [7.953, 1.344, 20.754], [4.214, 2.662, 24.439], [1.074, 10.055, 18.089], [4.218, 6.542, 22.966], [9.465, 0.178, 22.678], [9.386, 7.03, 18.72], [4.213, 5.105, 24.497], [2.602, 6.984, 18.785], [2.458, 2.702, 22.487], [0.718, 5.102, 24.502], [9.46, 7.956, 22.486], [5.967, 0.179, 22.675], [7.542, 3.902, 20.544], [9.546, 9.673, 18.59], [7.809, 6.846, 20.866], [2.557, 2.693, 20.291], [5.965, 6.819, 19.0], [9.729, 4.535, 19.431], [5.968, 9.207, 24.064], [5.961, 2.705, 22.484], [4.089, 5.413, 19.259], [7.713, 5.107, 24.501], [9.325, 2.804, 20.387], [0.468, 0.735, 16.652], [0.708, 2.66, 24.442], [9.462, 3.957, 24.076], [5.965, 8.102, 20.43], [5.967, 5.426, 22.682], [4.165, 1.405, 20.897], [7.715, 6.545, 22.972], [4.172, 6.778, 20.869], [9.808, 6.122, 12.453], [2.469, 9.204, 24.064], [0.719, 6.539, 22.969], [7.84, 0.334, 18.864], [5.84, 4.383, 18.826], [2.474, 7.951, 22.48], [7.708, 2.664, 24.444], [4.222, 7.913, 24.437], [9.467, 5.43, 22.689], [2.579, 8.173, 20.434], [4.215, 1.293, 22.964], [0.685, 5.767, 18.885], [2.126, 4.466, 19.349], [7.724, 5.168, 17.328], [0.705, 6.816, 20.757], [0.724, 7.91, 24.436], [2.138, 0.991, 19.093], [2.467, 5.424, 22.679], [9.466, 9.208, 24.069], [4.193, 5.79, 17.161], [6.03, 1.154, 19.056], [0.716, 10.351, 24.495], [7.683, 5.48, 19.262], [3.526, 4.279, 11.707], [4.199, 4.071, 20.813], [2.463, 0.176, 22.676], [0.714, 1.292, 22.969], [2.464, 3.956, 24.072], [9.557, 6.39, 14.953], [5.968, 7.954, 22.48], [5.82, 3.093, 16.322], [5.97, 4.762, 16.663], [3.172, 7.646, 16.709], [6.1, 5.544, 14.948], [0.691, 3.293, 16.327], [9.61, 0.014, 13.797], [3.138, 9.566, 17.694], [3.156, 0.206, 12.122], [7.546, 7.702, 16.479], [0.634, 2.042, 20.83], [4.096, 0.557, 18.806], [7.74, 2.751, 11.792], [7.579, 9.256, 20.125], [4.913, 8.538, 15.961], [10.311, 4.718, 15.251], [0.461, 5.784, 16.904], [1.087, 8.305, 17.047], [4.002, 2.592, 18.763], [6.996, 10.322, 17.049], [9.666, 7.627, 16.497], [8.897, 1.341, 15.056], [6.671, 9.071, 15.731], [8.85, 3.751, 15.587], [9.483, 9.189, 15.34], [9.742, 2.125, 16.513], [2.566, 7.113, 14.867]]}, "run_times": ["melt and quench of 2 cells with the learned potential PET-MAD, 64 runs (170 atoms): 2,002 to 7,638 s each on 4 vCPUs (AMD EPYC, Intel Xeon).", "r²SCAN relaxation, 128 runs (170 atoms): 120 to 1,322 s each on 16 vCPUs (AMD EPYC, Intel Xeon).", "HSE06 single point, 4 runs (170 atoms): 693 to 792 s each on 16 vCPUs (AMD EPYC)."]}